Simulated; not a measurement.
{"formula": "CdZn3Se4", "space_group": "Amm2", "property": "surface energy and band edges", "of": {"face": "(0 0 1)", "terminations": ["half a plane of Zn, with 2 Se at 1.38 Å beneath it as cut", "half a plane of Zn, with Se at 1.30 Å beneath it as cut"]}, "method": {"name": "r²SCAN+rVV10 on a slab, with HSE06 for the band edges that are marked so", "program": "dft", "known_error": "In our tests on ten faces, ionisation energies were on average 0.4 eV off in HSE06 and 0.8 in r²SCAN, and up to 1.1 and 1.7 too low (MgO), and seven faces' affinities 0.3 and 0.4 eV off on average, and up to 0.9 and 1.2; the surface energy is untested."}, "notes": ["The cut leaves half of one plane on each side, and a face that ends in a whole plane can have very different values.", "The cut breaks 12.1 Zn–Se (2.43 to 2.48 Å) bonds per nm², for the two new faces together.", "The slab's two sides differ, so its energy and stress are their means, and any pair of numbers is in the order of the terminations.", "The slab is bare and stoichiometric. A learned potential (PET-OMat) chose its cut and starting positions, from which r²SCAN+rVV10 relaxed it, with its middle held. A reconstruction may have been missed.", "The remaining notes are on the crystal's structure and ground state.", "The gap in r²SCAN+rVV10 is typically 20 to 30% too narrow, by our tests."], "caution": "Some of these results are doubtful; see the notes after them.", "structure": {"cell": {"a": 4.057, "b": 8.147, "c": 11.548}, "sites": [["Cd", "2a", 0, 0, 0], ["Zn", "2a", 0, 0, 0.4969], ["Zn", "4e", 0.5, 0.2486, 0.2477], ["Se", "2b", 0.5, 0, 0.3722], ["Se", "2b", 0.5, 0, 0.8606], ["Se", "4d", 0, 0.2381, 0.6284]], "relaxed_in": "r²SCAN+rVV10", "starting_structure": "a calculated one from the Materials Project", "slab": {"atoms": 64, "thickness_A": 23.1, "surface_cell": {"a": 8.11, "b": 8.15, "gamma": 90.0}}}, "values": {"mean_surface_energy_J_per_m2": 0.63, "ionisation_energy_eV": [5.51, 5.63], "electron_affinity_eV": [4.05, 4.17], "ionisation_energy_hse06_eV": [5.8, 5.93], "electron_affinity_hse06_eV": [3.77, 3.9], "mean_tensile_surface_stress_averaged_over_directions_N_per_m": -0.1, "outer_atoms_move_out_from_slab_middle_A": [{"Zn": -1.24}, {"Zn": -1.22}]}, "ground_state": {"method": "r²SCAN+rVV10", "program": "dft", "energy_above_hull_meV_per_atom": 19, "magnetic_order": "none"}, "notes_on_the_results": {"notes": ["Relaxing moves Zn atoms by up to 1.3 Å, so the values are of a face that has rearranged, and may no longer end as it was cut.", "Another cut of this face gives 0.67 J/m², as the mean of its two sides.", "The remaining notes are on the crystal's structure and ground state.", "Another structure of this formula, one from the Materials Project in space group P-43m, lies 6 meV per atom below the crystal."]}, "run_times": {"this_property": ["The learned potential PET-OMat, first guess at the structure, which DFT may not use (8 atoms): 10 s on 4 vCPUs (Intel Xeon).", "The learned potential PET-OMat, screening and relaxations of candidate slabs, 3 runs (at most 128 atoms): from 39 s (1 face) to 3.2 min (13 faces) on 16 vCPUs, summing to 5.1 min.", "r²SCAN+rVV10 single point, 12 runs (cell with vacuum): from 22 s (48 atoms, 9 k-points) to 42 s (64 atoms, 9 k-points) on 16 vCPUs (AMD EPYC), summing to 5.8 min.", "r²SCAN+rVV10 single point, 7 runs: from 8 s (8 atoms, 60 k-points) to 49 s (24 atoms, 10 k-points, cell with vacuum) on 4 vCPUs (AMD EPYC), summing to 3.3 min.", "r²SCAN+rVV10 relaxation in a fixed cell, 8 runs (cell with vacuum): from 20 s (24 atoms, 8 k-points, 4 steps) to 60 s (64 atoms, 4 k-points, 5 steps) on 16 vCPUs (AMD EPYC), summing to 5.4 min.", "r²SCAN+rVV10 single point with band energies, 4 runs (cell with vacuum): from 51 s (40 atoms, 9 k-points, bands at 13 k-points) to 80 s (64 atoms, 9 k-points, bands at 16 k-points) on 16 vCPUs (AMD EPYC), summing to 4.5 min.", "r²SCAN+rVV10 single point with band energies, 2 runs (8 atoms, bands at 1 k-point): 9 s (45 k-points) and 15 s (105 k-points) on 4 vCPUs (AMD EPYC).", "HSE06 single point with band energies (8 atoms, 105 k-points, bands at 1 k-point): 36 s on 16 vCPUs (AMD EPYC).", "HSE06 single point, 4 runs (cell with vacuum): from 4.5 min (24 atoms, 4 k-points) to 75 min (48 atoms, 4 k-points) on 16 vCPUs, summing to 2.4 h.", "Together these used 44 vCPU-hours.", "These runs were for 4 cuts of its faces together."]}}